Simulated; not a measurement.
{"formula": "C19H20O4", "space_group": "P1", "property": "band gap", "method": {"name": "HSE06, without phonons or spin–orbit coupling, but for the values that name the coupling", "program": "dft", "known_error": "In our tests on crystals of molecules or rare-gas atoms, HSE06's gap was 2 to 4.6 eV narrower than our G₀W₀'s and 3.8 narrower than one measured band gap, though 0.3 above one edge of absorption."}, "notes": ["Coordinates of k are in the reciprocal axes of the conventional cell."], "structure": {"cell": {"a": 5.175, "b": 7.5, "c": 9.775, "alpha": 77.64, "beta": 83.5, "gamma": 87.7}, "sites": [["C", "1a", 0, 0, 0], ["C", "1a", -0.0138, 0.8994, 0.5497], ["C", "1a", -0.0084, 0.7274, 0.6373], ["C", "1a", 0.1326, 0.5612, 0.2819], ["C", "1a", 0.1482, 0.218, 0.4584], ["C", "1a", 0.1593, 0.7541, 0.1927], ["C", "1a", 0.1682, 0.0308, 0.5533], ["C", "1a", 0.1735, 0.4031, 0.2006], ["C", "1a", 0.1784, 0.6835, 0.7315], ["C", "1a", 0.1866, 0.2135, 0.2984], ["C", "1a", 0.3089, 0.5287, 0.397], ["C", "1a", 0.3171, 0.3643, 0.482], ["C", "1a", 0.3547, 0.9849, 0.6476], ["C", "1a", 0.359, 0.8132, 0.7364], ["C", "1a", 0.4302, 0.4185, 0.1101], ["C", "1a", 0.454, 0.1404, 0.258], ["C", "1a", 0.8115, 0.0619, 0.8924], ["C", "1a", 0.8447, 0.2583, 0.8135], ["C", "1a", 0.9755, 0.8043, 0.0801], ["H", "1a", 0.0363, 0.2779, 0.7537], ["H", "1a", 0.006, 0.7181, 0.002], ["H", "1a", 0.0216, 0.4102, 0.1304], ["H", "1a", 0.0443, 0.1223, 0.2769], ["H", "1a", 0.1239, 0.8459, 0.2659], ["H", "1a", 0.1837, 0.55, 0.801], ["H", "1a", 0.3594, 0.7769, 0.1449], ["H", "1a", 0.4195, 0.6424, 0.4111], ["H", "1a", 0.4356, 0.339, 0.5688], ["H", "1a", 0.5005, 0.0817, 0.6534], ["H", "1a", 0.5034, 0.7799, 0.8101], ["H", "1a", 0.6146, 0.0393, 0.947], ["H", "1a", 0.6976, 0.2968, 0.7402], ["H", "1a", 0.8231, 0.3517, 0.8856], ["H", "1a", 0.7725, 0.7842, 0.1254], ["H", "1a", 0.8355, 0.9672, 0.8204], ["H", "1a", 0.8366, 0.9323, 0.4786], ["H", "1a", 0.8477, 0.628, 0.633], ["H", "1a", 0.9302, 0.546, 0.3317], ["H", "1a", 0.9442, 0.264, 0.4753], ["O", "1a", 0.1634, 0.101, 0.0213], ["O", "1a", 0.5107, 0.5388, 0.0154], ["O", "1a", 0.5598, 0.9994, 0.3052], ["O", "1a", 0.5861, 0.2667, 0.152]], "relaxed_in": "r²SCAN+rVV10", "starting_structure": "a measured one from the Crystallography Open Database"}, "values": {"band_gap_eV": 4.98, "gap_type": "indirect", "valence_top_at": "zone-boundary point k = (0.5, 0, 0)", "conduction_bottom_at": "Γ", "least_direct_gap_eV": 5.01, "least_direct_gap_at": "zone-boundary point k = (0.5, 0, 0)", "band_gap_with_spin_orbit_eV": 4.98}, "ground_state": {"method": "r²SCAN+rVV10", "program": "dft", "energy_above_hull_meV_per_atom": 170, "band_gap_eV": 4.09, "magnetic_order": "none"}, "notes_on_the_results": {"notes": ["Spin–orbit coupling doesn't change the gap in r²SCAN on this structure, and so is taken not to change HSE06's.", "The remaining notes are on the crystal's structure and ground state.", "Its volume ends 8% smaller than in the measured structure from which it began. The calculation leaves out thermal and zero-point expansion."]}, "run_times": {"this_property": ["HSE06 single point with band energies (43 atoms, 18 k-points, bands at 9 k-points): 30 s on 16 vCPUs (AMD EPYC).", "r²SCAN single point, 2 runs (43 atoms): 8 s (30 k-points) and 19 s (105 k-points) on 16 vCPUs (AMD EPYC).", "r²SCAN single point with band energies, 2 runs (43 atoms, 30 k-points): 13 s (bands at 32 k-points) and 19 s (bands at 113 k-points) on 16 vCPUs (AMD EPYC).", "r²SCAN+SOC single point with band energies (43 atoms, 30 k-points, with a search for the band edges over many further k-points): 63 s on 16 vCPUs (AMD EPYC).", "Together these used 41 vCPU-minutes.", "Of these, the runs added for a study of the band edges with spin–orbit coupling (methods run: r²SCAN, r²SCAN+SOC) used 33 vCPU-minutes.", "A calculation may also rest on runs that weren't added for it."]}}